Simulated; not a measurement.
{"formula": "LaBi3Te6", "space_group": "P2_1/m", "property": "point defect", "of": {"defect": "Te vacancy", "site": ["Te", "2e", 0.1217, 0.25, 0.4759]}, "method": {"name": "r²SCAN+rVV10 supercell at one k-point, searched from several starting structures in PBEsol, corrected for its size, and set against HSE06's band edges", "program": "VASP 6.6.1, with our DFT code for the band edges and the permittivity, and pydefect 0.10.1 for the correction", "known_error": "Seven anion vacancies' levels were 0.6 eV from measured ones on average; formation energies were 0.5 eV off for Schottky and Frenkel pairs, nearly all in halides, and a like calculation of neutral oxygen vacancies was 0.8 eV off."}, "notes": ["The remaining notes are on the crystal's structure and ground state.", "The ground state's band edges weren't searched for again with spin–orbit coupling, so its gap with that may be too wide. The ground state's two gaps alone don't show whether spin–orbit coupling has inverted the bands.", "Without spin–orbit coupling, the gap in r²SCAN+rVV10 of a compound of Pb, Bi or Po can be far wider than the real one, as it is in PbTe and Bi₂Te₃.", "With spin–orbit coupling a gap in r²SCAN+rVV10 is usually too narrow, unless the bands are inverted, so it needn't be nearer the real one than the gap without."], "caution": "Some of these results are doubtful; see the notes after them.", "structure": {"cell": {"a": 13.141, "b": 4.403, "c": 13.132, "beta": 110.34}, "sites": [["La", "2e", 0.1959, 0.25, 0.0437], ["Bi", "2e", 0.3423, 0.25, 0.4501], ["Bi", "2e", 0.6028, 0.25, 0.1483], ["Bi", "2e", 0.9598, 0.25, 0.6953], ["Te", "2e", 0.1217, 0.25, 0.4759], ["Te", "2e", 0.2342, 0.25, 0.8005], ["Te", "2e", 0.5626, 0.25, 0.3862], ["Te", "2e", 0.6011, 0.25, 0.9201], ["Te", "2e", 0.7577, 0.25, 0.7478], ["Te", "2e", 0.9721, 0.25, 0.1081]], "relaxed_in": "r²SCAN+rVV10", "starting_structure": "a calculated one from the Alexandria database"}, "values": {"host_band_gap_eV": 1.13, "stable_charges": [2, 0], "further_charges_may_be_stable": true, "transition_levels": [{"charges": "+2/0", "above_valence_band_eV": 0.41, "below_conduction_band_eV": 0.71}], "formation_energy_with_fermi_level_at_valence_band_top_eV": {"+2": 0.31, "+1": 0.93, "0": 1.14}, "formation_energy_with_fermi_level_in_mid_gap_eV": 1.14, "growth_for_these_energies": {"favours_the_defect": "most", "chemical_potentials_from_elements_at_0_K_eV": {"Te": -0.42}, "in_equilibrium_with": ["the phases into which the crystal would decompose, in its place", "solid Bi₄Te₃ from the Materials Project", "solid Bi₂Te₃ from the Materials Project"]}, "capture_of_a_carrier": {"charge_before": 1, "captures": "hole", "zero_phonon_line_eV": 0.62, "relaxation_energy_eV": 0.34, "mean_phonon_energy_meV": 10, "huang_rhys_factor": 33.8, "classical_barrier_to_nonradiative_capture_eV": 0.06, "emission_peak_if_radiative_eV": null, "emission_width_at_300_K_eV": null}}, "ground_state": {"method": "r²SCAN+rVV10", "program": "our DFT code", "energy_above_hull_meV_per_atom": 27, "magnetic_order": "none"}, "notes_on_the_results": {"notes": ["Charges from +2 to 0 were calculated, in a supercell of 60 atoms whose images lie 13.1 Å apart. There, at one mean-value k-point, away from Γ, VASP relaxed nine defect structures with PBEsol, and then, with r²SCAN+rVV10, the best at each charge that the defect held. A relaxation stops, often at its first step in the second functional, once it is predicted to gain under 4 meV more in the first or 8 meV in the second, and that gain is counted. One that runs out of steps may have up to 50 meV left. The size correction (after Kumagai and Oba) uses a static permittivity of 25 to 43 by axis. Of three sites it is on the one that is lowest at a charge of +2, by 0.58 and 0.78 eV in PBEsol. Its other charges were started only there, and on another site its levels may differ. Of the six sites that Te has, only three were calculated.", "Aligned by the mean electrostatic potential, HSE06's valence-band top lies 0.15 eV below r²SCAN+rVV10's, and its conduction-band bottom 0.08 eV above r²SCAN+rVV10's, whose gap is 0.90 eV with the supercell's settings. These values leave out spin–orbit coupling, which narrows the ground state's gap by 0.79 eV. Unless it is said below, a deep level stays put while those edges move, so its depth changes by that edge's shift.", "The level (+2/0) takes more than one electron at once (negative U), and there the charge +1 lies 0.20 eV higher.", "At a charge of +2, its 3 nearest Bi (at first 3.03 to 3.06 Å away) move about 0.3 Å outwards. At a charge of 0, its 3 nearest Bi (at first 3.03 to 3.06 Å away) move by up to 0.3 Å outwards and 0.7 Å inwards.", "These energies put the crystal 27 meV per atom above its competing phases of other formulas, which is within the functional's error, so it is taken as level with them, which narrows the chemical potentials' range or fixes them.", "At a charge of +1 the defect can capture a hole from the valence-band top, which frees 0.62 eV. The atoms then move, by 6.7 amu^½ Å in mass-weighted distance, and give 0.34 eV to phonons, so the emission peaks at 0.28 eV. Of that relaxation, 0.06 eV is the correction for the cell's size, mostly for the ions' polarisation beyond it. The motion and its forces are only those within the cell. By the forces that set off that motion, the phonons' mean energy is 10 meV, and so the Huang–Rhys factor is 34. That makes the band 0.14 eV wide at half its height in the cold, and 0.31 eV at 300 K. The two states' parabolas cross 0.06 eV up, which is the classical barrier to capture without light. Any error in HSE06's gap passes into these energies. This capture is at the level (+2/+1), 0.62 eV above the valence-band top and 0.51 eV below the conduction-band bottom. That isn't among the levels above, since the state at a charge of +1 misses being stable by 0.20 eV where it comes nearest. In that state, with one unpaired electron and 35% of the atoms' spin on one Bi, its 3 nearest Bi (at first 3.03 to 3.06 Å away) move by up to 0.2 Å outwards. Stiff modes rule the phonons' mean energy, so the Huang–Rhys factor is a lower bound. By these energies so much of what the capture frees goes to phonons that it would hardly give light, so its peak and width are only for information. In our tests in GaN, this method's emission peaks were 0.15 to 0.9 eV too low.", "No run was made at a negative charge, since the search stops where PBEsol shows no level of the defect's own for more electrons, so such a state isn't ruled out. Not every starting structure settled in the search for a distortion that traps an electron at a charge of +2, so a lower state at a charge of +1 may have been missed.", "With the Fermi level at the conduction-band bottom, Bi on Te's site and a distant vacancy of Bi together cost 2.1 eV less, so there this vacancy may turn into such a pair. A separate search, for the crystal's doping limits, found this defect lower, with a formation energy at the valence-band top of 2.10 eV at a charge of −1 and 2.82 eV at −2, though perhaps on another site. So a stable charge or a level may be missing or wrong here."]}, "run_times": {"this_property": ["Our DFT code, r²SCAN single point (20 atoms, 18 k-points): 17 s on 4 vCPUs (AMD EPYC).", "Our DFT code, r²SCAN single point (20 atoms, 56 k-points): 16 s on 16 vCPUs (AMD EPYC).", "Our DFT code, r²SCAN single point with band energies, 4 runs (20 atoms): from 13 s (36 k-points, bands at 4 k-points) to 28 s (18 k-points, bands at 45 k-points) on 16 vCPUs (AMD EPYC), summing to 90 s.", "Our DFT code, HSE06 single point with band energies (20 atoms, 18 k-points, bands at 3 k-points): 6.2 min on 32 vCPUs (AMD EPYC).", "Our DFT code, r²SCAN DFPT Γ-point phonons, permittivity and Born charges with their ground state (20 atoms, 36 k-points, 256-point k-mesh for the field's response in a reduced basis): 54 min on 16 vCPUs (AMD EPYC).", "Our DFT code, r²SCAN DFPT permittivity and Born charges with their ground state (20 atoms, 140 k-points, further k-points of its own for the field's response): 6.6 min on 16 vCPUs (AMD EPYC).", "pydefect, finite-size charge corrections, 10 runs: 2 to 4 s each on 4 vCPUs, summing to 25 s.", "Its runs, timed or not, include those on the perfect crystal, and any on an element, but not those behind its hull of competing phases."]}}